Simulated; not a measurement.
{"formula": "MoO2", "space_group": "P4_2/mnm", "property": "a structure, formation energy and energy above competing phases from up to four learned potentials", "method": {"name": "a look by learned potentials, starting from the crystal as relaxed in r²SCAN+U (U = 2.7 eV on Mo)", "program": "UPET 0.3.1; MACE 0.3.16; ASE 3.30", "run_in": "the learned potential PET-OMATPES", "as_run": ["Learned potentials relaxed the crystal again, with its symmetry kept, so the structure and all values here come from their relaxations and not from DFT's. They give no moments and no gap. This is PET-OMATPES's structure."], "in_general": "Up to four learned potentials, and not DFT, relax the crystal, its elements and its likeliest competing phases: PET-MAD 1.6 and PET-OMATPES, which learned r²SCAN, and PET-OMat and MACE-MPA-0, which learned PBE. The first that suits it gives the values. None has dispersion or tells magnetic orders apart. For nine in ten dense, nonmagnetic crystals, volume was within 1% of r²SCAN's, and energy above competing phases within 25 meV per atom. ASE relaxes each structure, and our own scripts compare their energies. A gas is taken as a solid, with a fixed correction to r²SCAN's gas in the potentials that learned that functional."}, "notes": ["potential | learned from | space group | volume (Å³ per atom) | formation energy (eV per atom) | height above the lowest mixture (meV per atom) | height above the formula's lowest other listed structure (meV per atom)", "Fixed settings of the potentials' relaxations of a crystal and its competing phases, unless a run says otherwise: BFGS moves the atoms and the cell together, in steps of up to 0.15 Å, until the forces are under 0.003 eV/Å or ten energies in a row lie within 0.04 meV per atom. It stops after 300 steps, or fewer in a cell of over 20 atoms, and has then settled only if its energy moved by under 2 meV per atom in the last fifth of those steps."], "caution": "Some of these results are doubtful; see the notes after them.", "values": {"volume_in_a_learned_potential_at_its_own_relaxed_structure_in_Å³_per_atom": 11.0, "formation_energy_in_a_learned_potential_at_its_own_relaxed_structures_in_eV_per_atom": -2.0, "energy_above_competing_phases_in_a_learned_potential_at_its_own_relaxed_structures_in_meV_per_atom": 72}, "structure": {"cell": {"a": 4.655, "c": 3.201}, "sites": [["Mo", "2a", 0, 0, 0], ["O", "4f", 0.3033, 0.3033, 0]], "relaxed_in": "r²SCAN+U (U = 2.7 eV on Mo)", "starting_structure": "a calculated one from the Materials Project"}, "notes_on_the_results": {"notes": ["Learned potentials relaxed the crystal again, with its symmetry kept, so the structure and all values here come from their relaxations and not from DFT's. They give no moments and no gap. This is PET-OMATPES's structure.", "Relaxed MoO₂: space group P4_2/mnm, 6 atoms in the primitive cell, 11.00 Å³ per atom, 6.44 g/cm³", "{\"group\": \"P4_2/mnm\", \"cell\": {\"a\": 4.902, \"c\": 2.747}, \"sites\": [[\"Mo\", \"2a\", 0, 0, 0], [\"O\", \"4f\", 0.2831, 0.2831, 0]]}", "Neighbours: Mo has 6 O (2 at 1.96 and 4 at 2.04 Å) [MoO₆ octahedron, angles 85 to 95°]. O has 3 Mo (1 at 1.96 and 2 at 2.04 Å). The shortest Mo–Mo distance is 2.75 Å.", "PET-OMATPES | r²SCAN | P4_2/mnm | 11.00 | −2.000 | 2 | 72", "PET-OMat | PBE | P4_2/mnm | 11.98 | not given | not given | 0", "MACE-MPA-0 | PBE | P4_2/mnm | 12.20 | not given | not given | 0", "Each potential's energies are on its own scale. It relaxed the elements too, and the listed phases that were likeliest to compete: 13 compounds of other formulas and one other structure of this formula. In PET-OMATPES the energy above these competing phases is 72 meV per atom, which is the height above the lowest other listed structure.", "PET-MAD is left out, since it learned from calculations without spin. PET-OMat and MACE-MPA-0 learned the oxides and fluorides of Mo with a Hubbard U and the metal without, so those energies can't be compared. Given the above, the following numbers count as no result, and can be far off. PET-MAD gave a volume of 10.94 Å³ per atom, a formation energy of −2.033 eV per atom, a height of −1 meV per atom above the lowest mixture and a height of 78 meV per atom above the formula's lowest other listed structure. PET-OMat gave a formation energy of −0.499 eV per atom and a height of 105 meV per atom above the lowest mixture. MACE-MPA-0 gave a formation energy of −0.434 eV per atom and a height of 37 meV per atom above the lowest mixture.", "In PET-OMATPES and PET-MAD, the lowest mixture is 77% Mo₆O₁₁ (structure by analogy, space group P-1) and 23% Mo₄O₁₁ (from OQMD, space group P2_1/c), by atoms. In PET-OMat, it is 90% Mo₉O₂₆ (from the Materials Project, space group P2/c) and 10% elemental Mo (space group Im-3m), by atoms. In MACE-MPA-0, it is 90% Mo₈O₂₃ (from the Materials Project, space group P2/c) and 10% elemental Mo (space group Im-3m), by atoms. In PET-OMATPES and PET-MAD, the formula's lowest other listed structure is MoO₂ (from the Materials Project, space group P2_1/c). In PET-OMat and MACE-MPA-0, it is MoO₂ (from the Materials Project, space group P4_2/mnm, relaxed from P2_1/c).", "PET-OMATPES learned plain r²SCAN, with no Hubbard U and no fitted references, so its energies aren't on the scale of a ground state in r²SCAN+U. In PET-OMat and MACE-MPA-0, which learned PBE, the volume is at least 8% larger than in PET-OMATPES, which learned r²SCAN, where about 2% is usual.", "Relaxing the crystal took 7 steps in PET-OMATPES (from PET-MAD's result), 9 steps in PET-OMat and 9 steps in MACE-MPA-0."]}, "run_times": {"this_calculation": ["The learned potentials MACE-MPA-0, PET-MAD, PET-OMat and PET-OMATPES, relaxation in each, 18 runs: from 22 s (12 atoms) to 5.5 min (124 atoms) on 4 vCPUs, summing to 33 min."]}}